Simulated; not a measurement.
{"formula": "MgIrCuIn", "space_group": "F-43m", "property": "orbital make-up of the electronic states", "method": {"name": "r²SCAN, with Löwdin's projections of the states", "program": "our DFT code", "known_error": "In our tests on 61 crystals, our DFT code and VASP agreed within 0.05 eV on a centre and 1 point on a share nine times in ten, but another choice of orbitals often changes a share by 10 to 60% of itself, and typically moves a centre by 0.1 eV, or by 0.3 for an early metal's d and 0.7 for a metal's p."}, "notes": ["Our DFT code projects the states on free atoms' orbitals, made orthogonal by Löwdin's method, and our own script averages over energy, so counts and shares are approximate.", "A shell's centre is the mean energy of the middle 80% of its filled states, over all its element's atoms, and its marks are the means around their 10% and 90% points. Its count includes its share of the bonds, so a formally empty shell has one too.", "Energies are from the Fermi level, and states are counted down to −12 eV, or −17 for In 5s and In 5p. A shell may have gaps between its marks, so its centre is a mean and needn't be a level. Weight in a distant band can pull a mark far out, and the centre too.", "Densities of states are of both spins, and are converged to about 5%, except beside narrow peaks and in dips. Those at the Fermi level are averaged over about 0.1 eV, so beside a steep edge they take in its tail.", "The rest of the states lies in shells that aren't named, such as most elements' outer s, or in no orbital, as between the atoms. Most metals' empty p shells aren't projected on, so their neighbours' counts and shares take in part of that weight.", "These states are calculated without spin–orbit coupling, which would split In 5p and Ir 5d."], "values": {"filled_shells": {"Ir 5d": {"electrons_per_atom": 8.5, "centre_eV": -2.44, "lower_mark_eV": -4.3, "upper_mark_eV": -1.1}, "Cu 3d": {"electrons_per_atom": 9.8, "centre_eV": -3.27, "lower_mark_eV": -4.1, "upper_mark_eV": -2.3}, "In 5s": {"electrons_per_atom": 1.3, "centre_eV": -6.84, "lower_mark_eV": -8.9, "upper_mark_eV": -2.9}, "In 5p": {"electrons_per_atom": 2.7, "centre_eV": -3.84, "lower_mark_eV": -6.5, "upper_mark_eV": -0.9}}, "states_at_the_fermi_level_per_eV_per_atom": 0.39, "mean_states_per_eV_per_atom_in_ranges_from_the_fermi_level": {"−1.5 to 0 eV": 0.4, "−0.3 to 0 eV": 0.36, "0 to 0.3 eV": 0.38, "0 to 1.5 eV": 0.31}, "shares_at_the_fermi_level_percent": {"Ir 5d": 43, "In 5p": 28, "Cu 3d": 6, "In 5s": 4, "the rest": 19}, "states_at_the_fermi_level_per_eV_per_atom_of_its_element": {"Ir 5d": 0.67, "Cu 3d": 0.099, "In 5s": 0.064, "In 5p": 0.43}}, "structure": {"cell": {"a": 6.323}, "sites": [["Mg", "4a", 0, 0, 0], ["Ir", "4c", 0.25, 0.25, 0.25], ["Cu", "4d", 0.75, 0.75, 0.75], ["In", "4b", 0.5, 0.5, 0.5]], "relaxed_in": "r²SCAN", "starting_structure": "a calculated one from the Open Quantum Materials Database"}, "ground_state": {"method": "r²SCAN", "program": "our DFT code", "energy_above_hull_meV_per_atom": 90, "magnetic_order": "none"}, "notes_on_the_results": {"notes": ["Within 1.5 eV of the Fermi level the density of states, per eV and atom and averaged over about 0.1 eV, is highest (0.83) at the lower end of that range. Within 1.5 eV of the Fermi level it is lowest (0.24) at the upper end of that range."]}, "run_times": {"this_property": ["Our DFT code, r²SCAN single point with density of states (4 atoms, 10×10×10 k-mesh, 18×18×18 k-mesh for the density of states): 24 s on 4 vCPUs (AMD EPYC)."]}}